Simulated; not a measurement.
{"formula": "SrCuAs2", "space_group": "P4/nmm", "property": "Bader charges", "method": {"name": "r²SCAN, with Bader's analysis of the density", "program": "our DFT code", "known_error": "In our tests on over 100 crystals, our DFT code's and VASP's mean charges of an element differed by 0.01 e in the median, and by about 0.3 e at most, in perchlorates, where our DFT code's match a calculation with all the electrons."}, "notes": ["Sites are numbered by element in the order of the structure's list, and are given only where an element's atoms differ by 0.05 e or more.", "A Bader charge is not an oxidation state: in a salt it's usually smaller, and in an alloy it also counts how the atoms share the space.", "Our own script averages the atoms' charges, and gives any maximum of the density on a bond between two like atoms of a non-metal or metalloid to those atoms.", "Electrons between the atoms, as in an electride, count as an atom's unless the density has a maximum there."], "structure": {"origin_choice": 2, "cell": {"a": 3.935, "c": 11.198}, "sites": [["Sr", "2c", 0.25, 0.25, 0.2646], ["Cu", "2a", 0.75, 0.25, 0], ["As", "2b", 0.75, 0.25, 0.5], ["As", "2c", 0.25, 0.25, 0.87]], "relaxed_in": "r²SCAN", "starting_structure": "a calculated one from the Alexandria database"}, "values": {"mean_charges_e": {"Sr": 1.4, "Cu": 0.18, "As": -0.79}, "charges_of_unlike_sites_e": {"As1": -0.56, "As2": -1.03}, "mean_basin_volumes_Å3": {"Sr": 18.9, "Cu": 13.5, "As": 27.1}}, "ground_state": {"method": "r²SCAN", "program": "our DFT code", "energy_above_hull_meV_per_atom": 68, "magnetic_order": "none"}, "notes_on_the_results": {"notes": ["The remaining notes are on the crystal's structure and ground state.", "Another structure of this formula, one from Alexandria in space group Cmcm, lies 42 meV per atom below the crystal."]}, "run_times": {"this_property": ["Our DFT code, r²SCAN single point with Bader charges (8 atoms, 486 k-points): 27 s on 4 vCPUs (Intel Xeon)."]}}